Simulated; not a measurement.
{"formula": "Sr2RhTiO6", "space_group": "C2/m", "property": "plasma frequency and Fermi velocity", "method": {"name": "r²SCAN", "program": "The DFT code and BoltzTraP2 26.3.1", "known_error": "In our tests on 28 metals, its plasma frequencies missed the measured ones by 13% in the median and were mostly too high, most of all in the magnets Fe and FeSn, at 1.7 and 2.6 times the measured."}, "notes": ["BoltzTraP2 interpolated the bands from 1305 irreducible k-points. The sums over the Fermi surface are at 300 K, without spin–orbit coupling. The plasma frequency is Drude's, unscreened. All electrons are taken to have one mean free path λ, which isn't calculated. Correlations that make electrons heavier are left out.", "These are the figures of the magnetic order that is given, and can change much with that order.", "The remaining notes are on the crystal's structure and ground state.", "Without a U, r²SCAN can turn an insulating oxide or halide with moments into a metal.", "r²SCAN can give a metal moments that are too large, or that the real one lacks, and can choose the wrong order."], "caution": "The crystal's structure or ground state is in some doubt; see the notes after the results.", "structure": {"cell": {"a": 9.573, "b": 5.521, "c": 5.541, "beta": 125.37}, "sites": [["Sr", "4i", 0.2501, 0, 0.7507], ["Rh", "2a", 0, 0, 0], ["Ti", "2d", 0, 0.5, 0.5], ["O", "4i", 0.2523, 0, 0.2827], ["O", "8j", 0.0155, 0.252, 0.7633]], "relaxed_in": "r²SCAN", "starting_structure": "a calculated one, made by putting other elements into a structure from the Materials Project or the Crystallography Open Database and relaxing it with the learned potential PET-OMat"}, "values": {"plasma_frequency_eV": 2.18, "rms_fermi_velocity_1e5_m_per_s": 2.77, "resistivity_times_mean_free_path_1e-16_ohm_m2": 29.2, "lowest_plasma_frequency_eV": 2.17, "highest_plasma_frequency_eV": 2.2, "resistivity_times_mean_free_path_along_best_axis_1e-16_ohm_m2": 29.1, "resistivity_times_mean_free_path_along_worst_axis_1e-16_ohm_m2": 29.4, "spin_polarisation_of_current_percent": -100}, "ground_state": {"method": "r²SCAN", "program": "dft", "energy_above_hull_meV_per_atom": 0, "magnetic_order": "ferromagnetic"}, "notes_on_the_results": {"notes": ["The plasma frequency is 2.20 eV along b, 2.18 at 8° from c and 2.17 at 8° from the normal to the bc plane, with a root mean square of 2.18.", "The resistivity times λ is 29.1 × 10⁻¹⁶ Ω m² along b, 29.2 at 5° from the normal to the bc plane and 29.4 at 5° from c, with a harmonic mean of 29.2.", "The mean plasma frequency is 0.03 eV for the majority spin and 2.18 eV for the minority spin, which add in squares. In these sums the two spins have 0.00 and 0.28 states per eV and atom. With one relaxation time, the current's spin polarisation is 100%, in favour of the minority spin.", "The remaining notes are on the crystal's structure and ground state.", "The ground state leaves out spin–orbit coupling, which is strong on Rh, and can change or remove the moments, and with them the order and any gap."]}, "run_times": {"this_property": ["r²SCAN single point with band energies, 6 runs (10 atoms, 1,024 k-points, spin-polarised): from 27 s (bands at 164 k-points) to 45 s (bands at 652 k-points) on 16 vCPUs (AMD EPYC), summing to 3.5 min.", "BoltzTraP2, band interpolation and Boltzmann transport, 3 runs (10 atoms, 5 bands): from 3 s (164 irreducible k-points) to 10 s (1,305 irreducible k-points) on 4 vCPUs (AMD EPYC), summing to 16 s.", "Together these used 58 vCPU-minutes."]}}